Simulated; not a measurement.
{"formula": "Tl3LaSm2Te6", "space_group": "C2/m", "property": "band gap", "method": {"name": "HSE06, without phonons or spin–orbit coupling, but for the values that name the coupling", "program": "our DFT code", "known_error": "In our tests on six semiconductors with 4f electrons in the core, HSE06's gap was narrower than the measured one, mostly an edge of absorption, by 0.35 eV on average and by up to 0.6."}, "notes": ["Real 4f levels can lie within the gap, and absorb light below it.", "Coordinates of k are in the reciprocal axes of the conventional cell.", "The remaining notes are on the crystal's structure and ground state.", "Sm is calculated as trivalent, with its 4f electrons held in the core, so their moment and levels are left out. Its PAW file is pslibrary's, regenerated with an added f projector that was set by agreement with VASP.", "Sm's empty 4f level may really lie below the conduction band, and narrow the gap.", "The ground state's values with spin–orbit coupling are our DFT code's without it, plus the changes that VASP finds in r²SCAN, since our DFT code can't add it with our PAW files that hold 4f electrons in the core."], "values": {"band_gap_eV": 1.06, "gap_type": "indirect", "valence_top_at": "zone-boundary point k = (0, 0, 0.5)", "conduction_bottom_at": "zone-boundary point k = (0.5, 0.5, −0.5)", "least_direct_gap_eV": 1.89, "least_direct_gap_at": "zone-boundary point k = (0, 0, 0.5)", "band_gap_with_spin_orbit_eV": 0.96, "least_direct_gap_with_spin_orbit_eV": 1.72}, "structure": {"cell": {"a": 7.844, "b": 13.584, "c": 8.479, "beta": 107.95}, "sites": [["Tl", "2a", 0, 0, 0], ["Tl", "4g", 0, 0.3354, 0], ["La", "2d", 0, 0.5, 0.5], ["Sm", "4h", 0, 0.167, 0.5], ["Te", "4i", 0.2328, 0, 0.7205], ["Te", "8j", 0.2446, 0.3297, 0.7228]], "relaxed_in": "r²SCAN+rVV10", "starting_structure": "a calculated one from the Alexandria database"}, "ground_state": {"method": "r²SCAN+rVV10", "program": "our DFT code", "energy_above_hull_meV_per_atom": 1, "band_gap_eV": 0.87, "band_gap_with_spin_orbit_eV": 0.78, "magnetic_order_without_4f_moments": "none"}, "notes_on_the_results": {"notes": ["The gap with spin–orbit coupling is HSE06's, less the 0.10 eV that the coupling takes from the gap in VASP's r²SCAN on this structure. That is only an estimate. The least direct gap with it is estimated in the same way. The coupling can't be added in our DFT code, since our PAW files with 4f electrons in the core are only scalar-relativistic."]}, "run_times": {"this_property": ["Our DFT code, HSE06 single point with band energies (12 atoms, 36 k-points, bands at 4 k-points): 2.8 min on 32 vCPUs (Intel Xeon)."]}}